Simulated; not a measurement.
{"formula": "CaMg2AgIn4", "space_group": "R-3m", "property": "electric field gradients and quadrupole couplings", "method": {"name": "r²SCAN", "program": "dft", "known_error": "In our tests on 74 crystals, 83 quadrupole couplings of various elements lay typically 10% from the measured ones, and within 25% four times in five, though small ones can be far off."}, "notes": ["The gradients are for atoms at rest. Vzz is the tensor's principal value of largest size. A coupling is the size of eQVzz/h, for the isotope's tabulated quadrupole moment Q (Stone, IAEA, INDC(NDS)-0833, 2021). A site's number counts its element's sites in the structure's order.", "Spin–orbit coupling is left out, which can move the gradients at and beside In. In our tests it moved some heavy elements' by next to nothing, and Bi's in Bi₂Se₃ by over half."], "caution": "Some of these results are doubtful; see the notes after them.", "values": {"sites": {"Ca": {"Vzz_1e21_V_per_m2": -0.41, "asymmetry": 0.0, "isotope": "43Ca", "quadrupole_coupling_size_MHz": 0.402, "highest_NQR_line_MHz": 0.086}, "Mg": {"Vzz_1e21_V_per_m2": 0.95, "asymmetry": 0.0, "isotope": "25Mg", "quadrupole_coupling_size_MHz": 4.57, "highest_NQR_line_MHz": 1.37}, "Ag": {"Vzz_1e21_V_per_m2": null}, "In1": {"Vzz_1e21_V_per_m2": -2.97, "asymmetry": 0.0, "Vzz_axis": "along c (along its bonds to Ca and Mg)", "isotope": "115In", "quadrupole_coupling_size_MHz": 55.5, "highest_NQR_line_MHz": 9.25}, "In2": {"Vzz_1e21_V_per_m2": 8.6, "asymmetry": 0.0, "Vzz_axis": "along c (towards a neighbouring Ag)", "isotope": "115In", "quadrupole_coupling_size_MHz": 161, "highest_NQR_line_MHz": 26.8}}}, "structure": {"cell": {"a": 4.992, "c": 26.518}, "sites": [["Ca", "3a", 0, 0, 0], ["Mg", "6c", 0, 0, 0.2516], ["Ag", "3b", 0, 0, 0.5], ["In", "6c", 0, 0, 0.1285], ["In", "6c", 0, 0, 0.3883]], "relaxed_in": "r²SCAN", "starting_structure": "a calculated one from the Alexandria database"}, "ground_state": {"method": "r²SCAN", "program": "dft", "energy_above_hull_meV_per_atom": 127, "magnetic_order": "none"}, "notes_on_the_results": {"notes": ["In 10²¹ V/m², Vzz comes out as −0.1 (asymmetry 0.00) at Ag. That isn't given as a value, since it changes much with the k-points.", "By Löwdin's projections, In1's p orbital along the axis of Vzz holds 0.82 electrons, and the two across it 0.77 each on average; In2's p orbital along the axis of Vzz holds 0.78 electrons, and the two across it 0.92 each on average. These counts move charge from anions to cations, so they compare only between sites with like neighbours, and to about 0.03 electron. In our tests an imbalance of under 0.2 electron followed the gradient poorly.", "At Ca and Mg, a coarser mesh of k-points may change the gradient by up to a quarter, or by 0.04 × 10²¹ V/m² where it is small."]}, "run_times": {"this_property": ["r²SCAN single point with electric field gradients, 2 runs (8 atoms): 7 s (2,646 k-points) and 9 s (1,323 k-points) on 16 vCPUs.", "r²SCAN single point (8 atoms, 500 k-points): 26 s on 4 vCPUs (Intel Xeon).", "Together these used 6.0 vCPU-minutes."]}}